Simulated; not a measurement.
{"formula": "Y7Ru2Bi2", "space_group": "Imm2", "property": "orbital make-up of the electronic states", "method": {"name": "r²SCAN, with Löwdin's projections of the states", "program": "our DFT code", "known_error": "In our tests on 61 crystals, our DFT code and VASP agreed within 0.05 eV on a centre and 1 point on a share nine times in ten, but another choice of orbitals often changes a share by 10 to 60% of itself, and typically moves a centre by 0.1 eV, or by 0.3 for an early metal's d and 0.7 for a metal's p."}, "notes": ["Our DFT code projects the states on free atoms' orbitals, made orthogonal by Löwdin's method, and our own script averages over energy, so counts and shares are approximate.", "A shell's centre is the mean energy of the middle 80% of its filled states, over all its element's atoms, and its marks are the means around their 10% and 90% points. Its count includes its share of the bonds, so a formally empty shell has one too.", "Energies are from the Fermi level, and states are counted down to −12 eV, or −17 for Y 4d, Bi 6s and Bi 6p. A shell may have gaps between its marks, so its centre is a mean and needn't be a level. Weight in a distant band can pull a mark far out, and the centre too.", "Densities of states are of both spins, and are converged to about 5%, except beside narrow peaks and in dips. Those at the Fermi level are averaged over about 0.1 eV, so beside a steep edge they take in its tail.", "The rest of the states lies in shells that aren't named, such as most elements' outer s, or in no orbital, as between the atoms. Most metals' empty p shells aren't projected on, so their neighbours' counts and shares take in part of that weight.", "The d shell of Y is wide enough to take in part of the neighbours' states, so its weight in the filled states and at the Fermi level can be too high.", "These states are calculated without spin–orbit coupling, which would split Bi 6p.", "The remaining notes are on the crystal's structure and ground state.", "r²SCAN can give a metal moments that are too large, or that the real one lacks, and can choose the wrong order."], "structure": {"cell": {"a": 4.059, "b": 15.873, "c": 9.402}, "sites": [["Y", "2a", 0, 0, 0], ["Y", "4d", 0, 0.1305, 0.4122], ["Y", "4d", 0, 0.314, 0.6181], ["Y", "4d", 0, 0.3511, 0.257], ["Ru", "4d", 0, 0.2415, 0.9301], ["Bi", "2a", 0, 0, 0.6668], ["Bi", "2b", 0, 0.5, 0.7561]], "relaxed_in": "r²SCAN", "starting_structure": "a calculated one from the Alexandria database"}, "values": {"filled_shells": {"Y 4d": {"electrons_per_atom": 1.9, "centre_eV": -1.66, "lower_mark_eV": -3.7, "upper_mark_eV": -0.3}, "Ru 4d": {"electrons_per_atom": 7.6, "centre_eV": -1.74, "lower_mark_eV": -2.4, "upper_mark_eV": -1.1}, "Bi 6s": {"electrons_per_atom": 1.6, "centre_eV": -10.95, "lower_mark_eV": -11.3, "upper_mark_eV": -9.4}, "Bi 6p": {"electrons_per_atom": 3.8, "centre_eV": -2.45, "lower_mark_eV": -3.8, "upper_mark_eV": -0.8}}, "states_at_the_fermi_level_per_eV_per_atom": 0.61, "mean_states_per_eV_per_atom_in_ranges_from_the_fermi_level": {"−1.5 to 0 eV": 0.75, "−0.3 to 0 eV": 0.71, "0 to 0.3 eV": 0.68, "0 to 1.5 eV": 0.83}, "shares_at_the_fermi_level_percent": {"Y 4d": 62, "Ru 4d": 11, "Bi 6p": 9, "the rest": 18}, "states_at_the_fermi_level_per_eV_per_atom_of_its_element": {"Y 4d": 0.59, "Ru 4d": 0.36, "Bi 6s": 0.014, "Bi 6p": 0.3}}, "ground_state": {"method": "r²SCAN", "program": "our DFT code", "energy_above_hull_meV_per_atom": 82, "magnetic_order": "antiferromagnetic"}, "notes_on_the_results": {"notes": ["Within 1.5 eV of the Fermi level the density of states, per eV and atom and averaged over about 0.1 eV, is highest (1.95) at the lower end of that range. Within 1.5 eV of the Fermi level it is lowest (0.44) at −0.95 eV."]}, "run_times": {"this_property": ["Our DFT code, r²SCAN single point with density of states (22 atoms, 108 k-points, 560-point k-mesh for the density of states, spin-polarised): 4.3 min on 16 vCPUs (AMD EPYC)."]}}